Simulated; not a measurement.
{"formula": "Ni5PdAl6", "space_group": "Cmmm", "property": "electric field gradients and quadrupole couplings", "method": {"name": "r²SCAN", "program": "our DFT code", "known_error": "In our tests on 74 crystals, 83 quadrupole couplings of various elements lay typically 10% from the measured ones, and within 25% four times in five, though small ones can be far off."}, "notes": ["The gradients are for atoms at rest. Vzz is the tensor's principal value of largest size. A coupling is the size of eQVzz/h, for the isotope's tabulated quadrupole moment Q (Stone, IAEA, INDC(NDS)-0833, 2021). A site's number counts its element's sites in the structure's order."], "caution": "Some of these results are doubtful; see the notes after them.", "values": {"sites": {"Ni1": {"Vzz_1e21_V_per_m2": null}, "Ni2": {"Vzz_1e21_V_per_m2": 0.03}, "Ni3": {"Vzz_1e21_V_per_m2": 0.15, "asymmetry": 0.47, "isotope": "61Ni", "quadrupole_coupling_size_MHz": 0.594, "highest_NQR_line_MHz": 0.308}, "Pd": {"Vzz_1e21_V_per_m2": null}, "Al1": {"Vzz_1e21_V_per_m2": -0.11, "asymmetry": 0.36, "Vzz_axis": "along c", "isotope": "27Al", "quadrupole_coupling_size_MHz": 0.386, "highest_NQR_line_MHz": 0.113}, "Al2": {"Vzz_1e21_V_per_m2": 0.08, "asymmetry": 0.51, "Vzz_axis": "at 26° to its shortest bond (to Ni)", "isotope": "27Al", "quadrupole_coupling_size_MHz": 0.278, "highest_NQR_line_MHz": 0.08}}}, "structure": {"cell": {"a": 4.094, "b": 12.289, "c": 5.81}, "sites": [["Ni", "2a", 0, 0, 0], ["Ni", "4i", 0, 0.3351, 0], ["Ni", "4j", 0, 0.333, 0.5], ["Pd", "2d", 0, 0, 0.5], ["Al", "4l", 0, 0.5, 0.2396], ["Al", "8n", 0, 0.1708, 0.2448]], "relaxed_in": "r²SCAN", "starting_structure": "a calculated one from the Alexandria database"}, "ground_state": {"method": "r²SCAN", "program": "our DFT code", "energy_above_hull_meV_per_atom": 23, "magnetic_order": "none"}, "notes_on_the_results": {"notes": ["In 10²¹ V/m², Vzz comes out as −0.07 (asymmetry 0.15) at Ni1 and −0.24 (asymmetry 0.85) at Pd. That isn't given as a value, since it changes much with the k-points.", "At Al1, a coarser mesh of k-points changes the gradient by 8%.", "At Al2, a coarser mesh of k-points changes the gradient by 10%.", "By Löwdin's projections, Al1's p orbital along the axis of Vzz holds 0.81 electrons, and the two across it 0.81 each on average; Al2's p orbital along the axis of Vzz holds 0.81 electrons, and the two across it 0.82 each on average. These counts move charge from anions to cations, so they compare only between sites with like neighbours, and to about 0.03 electron. In our tests an imbalance of under 0.2 electron followed the gradient poorly.", "The gradient at Ni2 and Ni3 is less sure than the known error says. In our repeats of gradients over 0.3 × 10²¹ V/m² that passed our other checks, our DFT code's and VASP's sizes differed by over a quarter at 17 of 48 sites of Ni and 12 of 44 of Ir, against 4% of all others.", "At Ni2 and Ni3, a coarser mesh of k-points may change the gradient by up to a quarter, or by 0.04 × 10²¹ V/m² where it is small.", "At Ni2 the asymmetry comes out as 0.99, and 61Ni's coupling and highest NQR line as 0.128 and 0.074 MHz. Only Vzz is given as a value, and it shows only that the gradient is near zero, since in a metal so small a one may be mostly the k-mesh's noise.", "Where the asymmetry is near 1, Vzz's sign and axis say little."]}, "run_times": {"this_property": ["Our DFT code, r²SCAN single point with electric field gradients (12 atoms, 1,344 k-points): 15 s on 16 vCPUs (AMD EPYC).", "Our DFT code, r²SCAN single point with electric field gradients (12 atoms, 576 k-points): 34 s on 4 vCPUs (AMD EPYC).", "Our DFT code, r²SCAN single point (12 atoms, 576 k-points): 45 s on 4 vCPUs (AMD EPYC).", "Together these used 9.3 vCPU-minutes."]}}